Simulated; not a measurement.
{"formula": "Rb2TiMoN4", "space_group": "I-4", "property": "relaxed structure and formation energy", "method": {"name": "r²SCAN", "program": "dft", "known_error": "On compounds other than oxides and halides in our tests, it missed measured formation enthalpies by 0.06 eV per atom and volumes by 1.6% on average. Its competing phases and elements may have used any of our builds. Put on one zero, their energies agreed within 0.13 meV per atom in nine of ten, but about one magnetic run in fifty ended in another state."}, "notes": ["A learned potential took the relaxation's first steps, and DFT finished it. No distortion of lower symmetry was looked for, except any that an order of spins or orbitals brings, so the crystal may be unstable against one.", "The hull is built from a list of measured and predicted phases of these elements, in the same method. Most of those were relaxed by a learned potential and then loosely by DFT, which in a few left the potential's cell as it was.", "In our tests the cohesive energies of 22 transition metals missed by 0.4 eV per atom on average, and a compound carries its elements' errors in proportion.", "A label such as Rb1 counts that element's sites, in the structure's order.", "The formation energy is relative to bcc Rb, ω-Ti (lower in r²SCAN than its usual form), bcc Mo and N₂ molecules.", "Our list of phases has no other structure of this formula, so none was compared.", "The gap in r²SCAN is typically 20 to 30% too narrow, by our tests."], "structure": {"cell": {"a": 5.913, "c": 8.458}, "sites": [["Rb", "2a", 0, 0, 0], ["Rb", "2c", 0, 0.5, 0.25], ["Ti", "2b", 0, 0, 0.5], ["Mo", "2d", 0, 0.5, 0.75], ["N", "8g", 0.0787, 0.2545, 0.6261]], "relaxed_in": "r²SCAN", "before_relaxation": {"source": "a calculated one from the Open Quantum Materials Database", "space_group": "I-4", "cell": {"a": 5.911, "c": 8.491}, "sites": [["Rb", "2a", 0, 0, 0], ["Rb", "2c", 0, 0.5, 0.25], ["Ti", "2b", 0, 0, 0.5], ["Mo", "2d", 0, 0.5, 0.75], ["N", "8g", 0.0877, 0.2547, 0.6262]]}}, "values": {"formation_energy_eV_per_atom": -0.913, "energy_above_hull_meV_per_atom": 0, "cohesive_energy_eV_per_atom": 4.78, "band_gap_eV": 1.73, "gap_is_direct": false, "least_direct_gap_eV": 1.84, "density_g_per_cm3": 4.16, "volume_Å3_per_atom": 18.48, "magnetic_order": "none", "dimensions_of_bonding": 3, "is_polar": false, "nearest_neighbours_Å": {"Mo–N": 1.85, "Ti–N": 1.9, "Rb–N": 3.07}, "neighbours": {"Rb1": "8 N (4 at 3.07 and 4 at 3.53 Å) [4 more N at 3.87 Å]", "Rb2": "8 N (4 at 3.09 and 4 at 3.53 Å) [4 more N at 3.88 Å]", "Ti": "4 N at 1.90 Å [TiN₄ tetrahedron]", "Mo": "4 N at 1.85 Å [MoN₄ tetrahedron]", "N": "1 Mo at 1.85 Å, 1 Ti at 1.90 Å (Mo–N–Ti 151°) and 4 Rb (1 at 3.07, 1 at 3.09 and 2 at 3.53 Å)"}, "shortest_distances_of_other_pairs_Å": {"Rb–Rb": 3.63, "Rb–Ti": 3.63, "Rb–Mo": 3.63, "Ti–Mo": 3.63}, "lowest_mixture_of_other_formulas": [{"formula": "Rb10Mo6N15", "space_group": "R-3c", "share_of_atoms": 0.559, "formation_energy_eV_per_atom": -0.574, "structure_is_by_analogy": true}, {"formula": "Ti8N9", "space_group": "P-1", "share_of_atoms": 0.266, "formation_energy_eV_per_atom": -1.872, "structure_is_from": "our own calculations"}, {"formula": "Rb3MoN3", "space_group": "Cmcm", "share_of_atoms": 0.118, "formation_energy_eV_per_atom": -0.471, "structure_is_by_analogy": true}, {"formula": "RbN2", "space_group": "Cmcm", "share_of_atoms": 0.058, "formation_energy_eV_per_atom": -0.19, "structure_is_from": "Alexandria"}], "energy_above_that_mixture_meV_per_atom": -29}, "notes_on_the_results": {"notes": ["Through its 4 N, Ti shares corners with 4 Mo. Through its 4 N, Mo shares corners with 4 Ti. That count leaves out Rb.", "No moments survive from a start with parallel spins.", "The band gap is indirect, from Γ to a point near k = (0, 0, 0.31). At their nearest, the two edges' k-points lie 0.23 Å⁻¹ apart. The least direct gap lies at a point near k = (0, 0, 0.18). Here k is in the reciprocal axes of the conventional cell."]}, "run_times": {"relaxation_and_ground_state": ["The learned potential PET-MAD, first guess at the structure, which DFT may not use (8 atoms): 12 s on 4 vCPUs (AMD EPYC).", "r²SCAN single point, 2 runs (8 atoms): 5 s (245 k-points) and 8 s (4×4×4 k-mesh, spin-polarised) on 4 vCPUs (AMD EPYC).", "r²SCAN relaxation (8 atoms, 4×4×4 k-mesh, 5 steps): 10 s on 4 vCPUs (Intel Xeon).", "r²SCAN single point with band energies, 4 runs (8 atoms, 4×4×4 k-mesh): from 4 s (bands at 6 k-points) to 15 s (bands at 76 k-points) on 4 vCPUs, summing to 35 s.", "Together these used 4.7 vCPU-minutes."]}}